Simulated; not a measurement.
{"formula": "Cr2O5", "space_group": "Pmmn", "property": "band gap", "method": {"name": "HSE06, without phonons or spin–orbit coupling", "program": "dft", "known_error": "In our tests on 44 magnetic insulators of 3d metals, HSE06 missed the measured gap, mostly an edge of absorption, by 0.7 eV on average, and was usually too wide."}, "notes": ["HSE06's band edges were sought on its k-mesh, at points where the ground state's bands lie at or near their edges, and where its own levels pointed to a narrower gap. So a place that symmetry doesn't fix is usually taken from those bands, and is only rough.", "Excitations within a partly filled d shell can absorb light far below this gap.", "Coordinates of k are in the reciprocal axes of the conventional cell.", "The remaining notes are on the crystal's structure and ground state.", "r²SCAN+U+rVV10 can choose the wrong magnetic order, or give one to a crystal that really has none."], "caution": "The crystal's structure or ground state is in some doubt; see the notes after the results.", "structure": {"origin_choice": 2, "cell": {"a": 3.588, "b": 10.803, "c": 4.56}, "sites": [["Cr", "4e", 0.25, 0.0971, 0.1209], ["O", "2a", 0.25, 0.25, 0.9892], ["O", "4e", 0.25, 0.1013, 0.4597], ["O", "4e", 0.25, 0.5693, 0.9887]], "relaxed_in": "r²SCAN+U+rVV10 (U = 1 eV on Cr)", "starting_structure": "a calculated one from the Alexandria database"}, "values": {"band_gap_eV": 2.99, "gap_type": "indirect", "valence_top_at": "zone-boundary point k = (0, 0.5, 0.5)", "conduction_bottom_at": "near k = (0.37, 0.5, 0)", "least_direct_gap_eV": 3.13, "least_direct_gap_at": "near k = (0.33, 0, 0)", "sizes_of_the_largest_moments_within_atomic_spheres_μB": {"Cr": 0.78, "O": 0.15}}, "ground_state": {"method": "r²SCAN+U+rVV10", "program": "dft", "energy_above_hull_meV_per_atom": 111, "band_gap_eV": 1.55, "magnetic_order": "antiferromagnetic"}, "notes_on_the_results": {"notes": ["The remaining notes are on the crystal's structure and ground state.", "Only estimates put some other structures of this formula higher, so one may still be lower. They rest on stored DFT results in the DFT code's r²SCAN+U, shifted by a fit to the scale of the DFT code's r²SCAN+U+rVV10. Only the shift depends on structures that a learned potential relaxed."]}, "run_times": {"this_property": ["HSE06 single point with band energies (14 atoms, 36 k-points, bands at 7 k-points, spin-polarised): 30 s on 16 vCPUs (AMD EPYC)."]}}